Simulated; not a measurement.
{"formula": "NaHgPO4", "space_group": "Cmcm", "property": "elastic stiffness", "method": {"name": "r²SCAN, from the stresses under strains of about 1% with the atoms relaxed, at 0 K", "program": "dft", "known_error": "In our tests of r²SCAN on semiconductors and insulators without moments, the bulk modulus was typically 6% from the measured one (167 crystals), and the shear modulus 4%, mostly too high (57)."}, "notes": ["The constants are the independent ones, in Voigt's notation, with x along a and y in the plane of a and b.", "The first three moduli are a polycrystal's, as Hill's means of Reuss's and Voigt's bounds, and they give the sound speeds and the Debye temperature. The hydrostatic bulk modulus is a single crystal's, in the limit of zero pressure. The minimum conductivity is Cahill's estimate of what vibrations alone would carry in the same solid fully disordered, at high temperature, and isn't the crystal's.", "An elastically stable crystal can still have unstable vibrations.", "The values leave out spin–orbit coupling.", "The remaining notes are on the crystal's structure and ground state.", "The gap in r²SCAN is typically 20 to 30% too narrow, by our tests."], "values": {"bulk_modulus_GPa": 77.0, "shear_modulus_GPa": 36.0, "young_modulus_GPa": 93.4, "poisson_ratio": 0.3, "elastically_stable": true, "elastic_constants_GPa": {"C11": 111, "C12": 29.8, "C13": 44.5, "C22": 100, "C23": 64.8, "C33": 293, "C44": 25.8, "C55": 28.8, "C66": 24.2}, "density_g_per_cm3": 5.95, "hydrostatic_bulk_modulus_GPa": 67.0, "bulk_modulus_bounds_GPa": [67.0, 87.0], "shear_modulus_bounds_GPa": [31.8, 40.2], "universal_anisotropy_index": 1.6, "bulk_over_shear_modulus": 2.14, "young_moduli_along_x_y_z_GPa": [100, 82.2, 245], "linear_compressibilities_along_x_y_z_per_TPa": [6.67, 7.51, 0.74], "longitudinal_sound_speed_km_per_s": 4.58, "transverse_sound_speed_km_per_s": 2.46, "mean_sound_speed_km_per_s": 2.75, "debye_temperature_K": 350, "minimum_lattice_thermal_conductivity_W_per_m_K": 0.97}, "structure": {"cell": {"a": 5.858, "b": 9.394, "c": 6.464}, "sites": [["Na", "4a", 0, 0, 0], ["Hg", "4c", 0, 0.3059, 0.25], ["P", "4c", 0, 0.6391, 0.25], ["O", "8f", 0, 0.254, 0.5645], ["O", "8g", 0.2151, 0.5468, 0.25]], "relaxed_in": "r²SCAN", "starting_structure": "a calculated one from the Materials Project"}, "ground_state": {"method": "r²SCAN", "program": "dft", "energy_above_hull_meV_per_atom": 0, "magnetic_order": "none"}, "run_times": {"this_property": ["r²SCAN relaxation in a fixed cell for the elastic constants, 3 runs (14 atoms, 90 k-points): from 9 s (2 steps) to 38 s (6 steps) on 4 vCPUs, summing to 70 s.", "r²SCAN relaxation in a fixed cell for the elastic constants, 4 runs (14 atoms, 90 k-points, 6 steps): 8 to 13 s each on 16 vCPUs, summing to 42 s.", "Together these used 16 vCPU-minutes."]}}